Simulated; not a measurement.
{"formula": "CuMn5(PO4)6", "space_group": "P1", "property": "relaxed structure and formation energy", "method": {"name": "r²SCAN+U (U = 3 eV on Cu and 1.7 eV on Mn)", "program": "dft", "known_error": "On oxides, oxysalts and halides of mono- and divalent Cu in our tests, each left out of the fit of its elements' energies, it missed measured formation enthalpies by 0.02 eV per atom on average. Its competing phases and elements may have used any of our builds. Put on one zero, their energies agreed within 0.13 meV per atom in nine of ten, but about one magnetic run in fifty ended in another state."}, "notes": ["A learned potential took the relaxation's first steps, and DFT finished it. No distortion of lower symmetry was looked for, except any that an order of spins or orbitals brings, so the crystal may be unstable against one.", "The hull is built from a list of measured and predicted phases of these elements, in the same method. Most of those were relaxed by a learned potential and then loosely by DFT, which in a few left the potential's cell as it was.", "The energies of the metals with a U, and of O₂, F₂ and Cl₂, each have a shift that is fitted to measured formation enthalpies.", "A label such as Mn1 counts that element's sites, in the structure's order.", "The formation energy is relative to Cu's fitted energy, Mn's fitted energy, black P (measured enthalpies usually start from red P or else from white P, which lies higher) and O₂'s fitted energy.", "In our tests on ten oxides and oxychlorides of divalent Cu, the gap in r²SCAN with a U missed measured ones by 0.4 eV on average, and was from 1.0 too narrow to 0.4 too wide.", "r²SCAN+U can choose the wrong magnetic order, or give one to a crystal that really has none.", "Where Cu is beyond divalent, the gap and the moments can be false: r²SCAN with a U gave both to LaCuO₃, whose films are paramagnetic metals (Wang et al., arXiv:2504.07369, 2025).", "With a U, an order of the d orbitals can distort a crystal far more than it really does."], "caution": "Some of these results are doubtful; see the notes after them.", "values": {"formation_energy_eV_per_atom": -2.171, "energy_above_hull_meV_per_atom": 72, "band_gap_eV": 0.49, "gap_is_direct": false, "least_direct_gap_eV": 0.51, "density_g_per_cm3": 3.58, "volume_Å3_per_atom": 11.7, "magnetic_order": "ferrimagnetic", "kind_of_order_is_decided_in_this_method": false, "net_moment_μB_per_formula_unit": 14.0, "dimensions_of_bonding": 3, "is_polar": true, "nearest_neighbours_Å": {"P–O": 1.48, "Mn–O": 1.81, "Cu–O": 1.91}, "neighbours": {"Cu": "6 O at 1.91 to 2.26 Å [CuO₆ octahedron, uneven bonds, angles 77 to 105°]", "Mn1 and Mn2": "6 O at 1.85 to 1.97 Å [MnO₆ octahedron, angles 79 to 98°]", "Mn3": "6 O at 2.18 to 2.29 Å", "Mn4": "6 O at 2.10 to 2.26 Å", "Mn5": "6 O at 1.81 to 1.93 Å [MnO₆ octahedron, angles 82 to 97°]", "P1, P2, P3, P4, P5 and P6": "4 O at 1.48 to 1.57 Å", "O1 and O17": "1 P at 1.51 to 1.53 Å, 1 Cu at 1.99 to 2.21 Å and 1 Mn at 2.12 to 2.20 Å", "O2, O8 and O24": "1 P at 1.48 to 1.49 Å and 1 Cu at 1.91 to 2.01 Å (P–O–Cu 141 to 147°)", "O3, O11, O12, O14, O16, O18, O20 and O21": "1 P at 1.56 to 1.57 Å and 2 Mn (1 at 1.90 to 1.96 and 1 at 2.21 to 2.29 Å)", "O4, O5, O6, O7, O9, O10, O13, O15 and O22": "1 P at 1.52 to 1.54 Å and 1 Mn at 1.81 to 1.88 Å (P–O–Mn 145 to 157°)", "O19": "1 P at 1.57 Å and 2 Mn at 1.97 and 2.18 Å", "O23": "1 P at 1.51 Å, 1 Mn at 2.10 Å and 1 Cu at 2.26 Å"}, "shortest_distances_of_other_pairs_Å": {"Cu–Mn": 2.91, "Mn–Mn": 2.96}, "lowest_mixture_of_other_formulas": [{"formula": "MnPO4", "space_group": "P2_1/c", "share_of_atoms": 0.833, "formation_energy_eV_per_atom": -2.34, "structure_is_by_analogy": true}, {"formula": "Cu2P2O7", "space_group": "C2/c", "share_of_atoms": 0.153, "formation_energy_eV_per_atom": -1.918, "structure_is_from": "the Materials Project"}, {"formula": "O2", "share_of_atoms": 0.014}], "energy_above_that_mixture_meV_per_atom": 72}, "structure": {"cell": {"a": 8.356, "b": 8.398, "c": 8.402, "alpha": 90.8, "beta": 119.77, "gamma": 119.09}, "sites": [["Cu", "1a", 0, 0, 0], ["Mn", "1a", 0.424, 0.6379, 0.2189], ["Mn", "1a", 0.4295, 0.1419, 0.7208], ["Mn", "1a", 0.7186, 0.0749, 0.3699], ["Mn", "1a", 0.7201, 0.5796, 0.8688], ["Mn", "1a", 0.9981, 0.5028, 0.5066], ["P", "1a", 0.2104, 0.3181, 0.8167], ["P", "1a", 0.2163, 0.8197, 0.9019], ["P", "1a", 0.4901, 0.8153, 0.6059], ["P", "1a", 0.5001, 0.3134, 0.4049], ["P", "1a", 0.9215, 0.8135, 0.3304], ["P", "1a", 0.9219, 0.3175, 0.111], ["O", "1a", 0.023, 0.8047, 0.8943], ["O", "1a", 0.0488, 0.1329, 0.8176], ["O", "1a", 0.0709, 0.3296, 0.6118], ["O", "1a", 0.1183, 0.6349, 0.7545], ["O", "1a", 0.1379, 0.0026, 0.4932], ["O", "1a", 0.1398, 0.5039, 0.1653], ["O", "1a", 0.2455, 0.6524, 0.5083], ["O", "1a", 0.307, 0.1251, 0.2469], ["O", "1a", 0.3396, 0.5015, 0.9859], ["O", "1a", 0.3589, 0.0035, 0.8753], ["O", "1a", 0.3864, 0.8305, 0.1073], ["O", "1a", 0.407, 0.3281, 0.8268], ["O", "1a", 0.511, 0.4946, 0.3633], ["O", "1a", 0.5149, 0.3321, 0.5984], ["O", "1a", 0.5315, 0.013, 0.6616], ["O", "1a", 0.539, 0.8266, 0.4479], ["O", "1a", 0.64, 0.7789, 0.7736], ["O", "1a", 0.7128, 0.3194, 0.4587], ["O", "1a", 0.73, 0.8321, 0.2961], ["O", "1a", 0.7425, 0.3294, 0.9311], ["O", "1a", 0.8709, 0.321, 0.2663], ["O", "1a", 0.8823, 0.6373, 0.3955], ["O", "1a", 0.9042, 0.78, 0.1441], ["O", "1a", 0.9084, 0.1348, 0.0789]], "relaxed_in": "r²SCAN+U (U = 3 eV on Cu and 1.7 eV on Mn)", "before_relaxation": {"source": "a calculated one from the Materials Project", "space_group": "R3", "cell": {"a": 8.558, "c": 21.066}, "sites": [["Cu", "3a", 0, 0, 0], ["Mn", "3a", 0, 0, 0.142], ["Mn", "3a", 0, 0, 0.2877], ["Mn", "3a", 0, 0, 0.5011], ["Mn", "3a", 0, 0, 0.6445], ["Mn", "3a", 0, 0, 0.7883], ["P", "9b", 0, 0.2888, 0.3953], ["P", "9b", 0.0005, 0.7099, 0.8946], ["O", "9b", 0.0101, 0.1996, 0.3337], ["O", "9b", 0.0102, 0.8103, 0.8332], ["O", "9b", 0.0207, 0.8384, 0.5639], ["O", "9b", 0.024, 0.1884, 0.0679], ["O", "9b", 0.1366, 0.6764, 0.6231], ["O", "9b", 0.1447, 0.4736, 0.1228], ["O", "9b", 0.1712, 0.6873, 0.8891], ["O", "9b", 0.1736, 0.4808, 0.3908]]}}, "notes_on_the_results": {"notes": ["The crystal's relaxation moved far from the starting structure.", "The crystal's relaxation began in space group R3 with 36 atoms in the primitive cell, and didn't keep that symmetry.", "Through its 6 O, Cu shares a face with 1 Mn, and corners with 6 P. Through their 6 O, Mn1, Mn2 and Mn5 each share a face with 1 Mn, and corners with 6 P. Through its 6 O, Mn3 shares faces with 2 Mn, and corners with 6 P. Through its 6 O, Mn4 shares faces with 1 Cu and 1 Mn, and corners with 6 P. Through its 4 O, each P shares corners with 1 Cu and 5 Mn.", "No other structure of this formula was found to lie lower.", "The magnetic order is undecided, since the lowest states are too close to rank with confidence.", "Occupations of the d shells' natural orbitals, out of 1 for each spin, with U = 3 eV on Cu and 1.7 eV on Mn: Cu, majority 1.00 × 2, 0.99 × 3 and minority 1.00 × 2, 0.99 × 2, 0.22; Mn4, majority 1.00 × 2, 0.99, 0.98, 0.97 and minority 0.08, 0.07, 0.03, 0.02 × 2; Mn2, majority 0.99 × 3, 0.49, 0.48 and minority 0.29, 0.28, 0.13 × 2, 0.10; Mn5, majority 0.99 × 3, 0.44, 0.43 and minority 0.31, 0.30, 0.16, 0.15, 0.13. Other sites are left out.", "The electrons with a U may settle in several states, and this is the lowest that a search found in this cell. The orbitals with a U have less symmetry than the starting structure, and the atoms were free to follow.", "The band gap is indirect, from the zone-boundary point k = (0.5, 0, −0.5) to Γ. Both edges of the gap belong to the majority spin. The least direct gap within one spin lies at Γ. Here k is in the reciprocal axes of the conventional cell."]}, "run_times": {"relaxation_and_ground_state": ["The learned potential PET-OMat, first guess at the structure, which DFT may not use (36 atoms): 15 s on 4 vCPUs (AMD EPYC).", "r²SCAN+U single point (36 atoms, 3×3×3 k-mesh, spin-polarised): 36 s on 16 vCPUs (AMD EPYC).", "r²SCAN+U search for the lowest filling of the orbitals, 3 runs (36 atoms, spin-polarised, light settings): from 58 s (8 k-points) to 19 min (9 k-points) on 4 vCPUs (AMD EPYC), summing to 25 min.", "r²SCAN+U single point, 112 runs (spin-polarised): from 20 s (36 atoms, 3×3×3 k-mesh, light settings) to 4.3 min (72 atoms, 72 k-points) on 16 vCPUs, summing to 1.7 h.", "r²SCAN+U relaxation, 10 runs (spin-polarised): from 1.8 min (36 atoms, 48 k-points, 5 steps) to 5.2 min (36 atoms, 98 k-points, 11 steps) on 16 vCPUs (AMD EPYC), summing to 29 min.", "r²SCAN+U single point with band energies, 2 runs (36 atoms, 144 k-points, spin-polarised): 2.7 min (bands at 51 k-points) and 3.1 min (bands at 230 k-points) on 16 vCPUs (AMD EPYC).", "Together these used 38 vCPU-hours."]}}